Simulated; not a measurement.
{"formula": "TlCu6O8Br", "space_group": "Fm-3m", "property": "relaxed structure and formation energy", "method": {"name": "r²SCAN", "program": "dft", "known_error": "On oxides and halides in our tests, it missed measured formation enthalpies by 0.07 eV per atom and volumes by 1% on average. Its competing phases and elements may have used any of our builds. Put on one zero, their energies agreed within 0.13 meV per atom in nine of ten, but about one magnetic run in fifty ended in another state."}, "notes": ["A learned potential took the relaxation's first steps, and DFT finished it. No distortion of lower symmetry was looked for, except any that an order of spins or orbitals brings, so the crystal may be unstable against one.", "The values with spin–orbit coupling rest on a further run, with no atom moved and the spins started along c. All the others leave it out.", "The hull is built from a list of measured and predicted phases of these elements, in the same method. Most of those were relaxed by a learned potential and then loosely by DFT, which in a few left the potential's cell as it was.", "In our tests the cohesive energies of 22 transition metals missed by 0.4 eV per atom on average, and a compound carries its elements' errors in proportion.", "Without spin–orbit coupling, which lowers free atoms of Tl, Pb, Bi and Po, the cohesive energy is too high.", "The states at the Fermi level are averaged over about 0.1 eV.", "The formation energy is relative to hcp Tl, fcc Cu, solid Br₂ and O₂ molecules.", "Our list of phases has no other structure of this formula, so none was compared.", "r²SCAN binds monovalent Cu in oxides too weakly against divalent Cu and the metal, by about 0.1 eV for each Cu atom in our test against measurement. So it makes Cu₂O unstable against CuO and Cu, though the real one is stable.", "Without a U, r²SCAN can turn an insulating oxide or halide with moments into a metal.", "r²SCAN can give a metal moments that are too large, or that the real one lacks, and can choose the wrong order."], "caution": "Some of these results are doubtful; see the notes after them.", "structure": {"cell": {"a": 9.191}, "sites": [["Tl", "4a", 0, 0, 0], ["Cu", "24d", 0, 0.25, 0.25], ["Br", "4b", 0.5, 0.5, 0.5], ["O", "32f", 0.1453, 0.1453, 0.1453]], "relaxed_in": "r²SCAN", "before_relaxation": {"source": "a guess, made by putting other elements into a structure that a learned potential had relaxed, and scaling its cell", "space_group": "Fm-3m", "cell": {"a": 9.157}, "sites": [["Tl", "4a", 0, 0, 0], ["Cu", "24d", 0, 0.25, 0.25], ["Br", "4b", 0.5, 0.5, 0.5], ["O", "32f", 0.1456, 0.1456, 0.1456]]}}, "values": {"formation_energy_eV_per_atom": -0.771, "energy_above_hull_meV_per_atom": 0, "cohesive_energy_eV_per_atom": 3.86, "band_gap_eV": 0.0, "states_at_fermi_level_per_eV_per_atom": 0.15, "unenhanced_sommerfeld_coefficient_mJ_per_K2_per_mol_of_atoms": 0.36, "density_g_per_cm3": 6.79, "volume_Å3_per_atom": 12.13, "magnetic_order": "ferrimagnetic", "kind_of_order_is_decided_in_this_method": false, "net_moment_μB_per_formula_unit": 1.99, "formation_energy_with_spin_orbit_eV_per_atom": -0.765, "band_gap_with_spin_orbit_eV": 0.0, "states_at_fermi_level_with_spin_orbit_per_eV_per_atom": 0.16, "dimensions_of_bonding": 3, "is_polar": false, "nearest_neighbours_Å": {"Cu–O": 1.91, "Tl–O": 2.31, "Cu–Br": 3.25}, "neighbours": {"Tl": "8 O at 2.31 Å [TlO₈ cube]", "Cu": "4 O at 1.91 Å, 2 Tl at 3.25 Å, 8 Cu at 3.25 Å and 2 Br at 3.25 Å", "Br": "12 Cu at 3.25 Å", "O": "3 Cu at 1.91 Å and 1 Tl at 2.31 Å"}, "lowest_mixture_of_other_formulas": [{"formula": "CuO", "space_group": "C2/c", "share_of_atoms": 0.333, "formation_energy_eV_per_atom": -0.771, "structure_is_from": "the Materials Project"}, {"formula": "Cu3O4", "space_group": "P2_1/c", "share_of_atoms": 0.292, "formation_energy_eV_per_atom": -0.668, "structure_is_by_analogy": true}, {"formula": "TlCu2O4", "space_group": "I4_1/a", "share_of_atoms": 0.292, "formation_energy_eV_per_atom": -0.745, "structure_is_from": "our own calculations"}, {"formula": "TlBr3", "space_group": "C2/m", "share_of_atoms": 0.083, "formation_energy_eV_per_atom": -0.594, "structure_is_by_analogy": true}], "energy_above_that_mixture_meV_per_atom": -52}, "notes_on_the_results": {"notes": ["Through its 8 O, Tl shares edges with 12 Cu. Through its 2 Br and 4 O, Cu shares edges with 2 Tl and 8 Cu, and corners with 14 Cu (Cu–Br–Cu 90 to 180°).", "The magnetic order is undecided, since the lowest states are too close to rank with confidence.", "In its magnetic order, a distortion strains the crystal by up to 0.4% and shifts atoms by up to 0.03 Å, which is averaged out in the structure that is given. Before that averaging, 5/6 of Cu has 4 O (2 at 1.90 and 2 at 1.91 Å) and 1/6 has 4 O at 1.93 Å."]}, "run_times": {"relaxation_and_ground_state": ["The learned potential PET-MAD, first guess at the structure, which DFT may not use (16 atoms): 10 s on 4 vCPUs (AMD EPYC).", "r²SCAN single point, 8 runs (16 atoms): from 4 s (5×5×5 k-mesh, light settings) to 27 s (5×5×5 k-mesh, spin-polarised, light settings) on 4 vCPUs (Intel Xeon), summing to 91 s.", "r²SCAN single point, 8 runs (spin-polarised, light settings): from 7 s (16 atoms, 5×5×5 k-mesh) to 71 s (32 atoms, 64 k-points) on 16 vCPUs (Intel Xeon), summing to 3.2 min.", "r²SCAN relaxation, 10 runs (spin-polarised): from 11 s (16 atoms, 6×6×6 k-mesh, 5 steps) to 3.0 min (32 atoms, 256 k-points, 2 steps) on 16 vCPUs (Intel Xeon), summing to 9.4 min.", "r²SCAN single point with band energies, 2 runs (16 atoms, 8×8×8 k-mesh, spin-polarised): 29 s (bands at 12 k-points) and 34 s (bands at 176 k-points) on 16 vCPUs (Intel Xeon).", "r²SCAN single point with density of states (16 atoms, 5×5×5 k-mesh, 10×10×10 k-mesh for the density of states, spin-polarised): 39 s on 16 vCPUs (Intel Xeon).", "r²SCAN+SOC single point with density of states (16 atoms, 5×5×5 k-mesh, 10×10×10 k-mesh for the density of states): 64 s on 16 vCPUs (Intel Xeon).", "Together these used 4.2 vCPU-hours."]}}